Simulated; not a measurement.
{"formula": "Mn4AuGeN2", "space_group": "P-6m2", "property": "Bader charges", "method": {"name": "r²SCAN, with Bader's analysis of the density", "program": "our DFT code", "known_error": "In our tests on over 100 crystals, our DFT code's and VASP's mean charges of an element differed by 0.01 e in the median, and by about 0.3 e at most, in perchlorates, where our DFT code's match a calculation with all the electrons."}, "notes": ["Sites are numbered by element in the order of the structure's list, and are given only where an element's atoms differ by 0.05 e or more.", "A Bader charge is not an oxidation state: in a salt it's usually smaller, and in an alloy it also counts how the atoms share the space.", "Our own script averages the atoms' charges, and gives any maximum of the density on a bond between two like atoms of a non-metal or metalloid to those atoms.", "Electrons between the atoms, as in an electride, count as an atom's unless the density has a maximum there.", "The values leave out spin–orbit coupling.", "The remaining notes are on the crystal's structure and ground state.", "r²SCAN can give a metal moments that are too large, or that the real one lacks, and can choose the wrong order.", "r²SCAN's large moments on Mn made several metals' volumes over 5% too large in our tests."], "caution": "The crystal's structure or ground state is in some doubt; see the notes after the results.", "structure": {"cell": {"a": 2.998, "c": 12.982}, "sites": [["Mn", "2g", 0, 0, 0.3441], ["Mn", "2h", "1/3", "2/3", 0.1691], ["Au", "1a", 0, 0, 0], ["Ge", "1d", "1/3", "2/3", 0.5], ["N", "2i", "2/3", "1/3", 0.2565]], "relaxed_in": "r²SCAN", "starting_structure": "a calculated one from the Open Quantum Materials Database"}, "values": {"mean_charges_e": {"Mn": 1.13, "Au": -0.72, "Ge": -0.56, "N": -1.61}, "charges_of_unlike_sites_e": {"Mn1": 1.08, "Mn2": 1.17}, "mean_basin_volumes_Å3": {"Mn": 10.0, "Au": 21.0, "Ge": 18.6, "N": 10.8}}, "ground_state": {"method": "r²SCAN", "program": "our DFT code", "energy_above_hull_meV_per_atom": 61, "magnetic_order": "antiferromagnetic"}, "notes_on_the_results": {"notes": ["The remaining notes are on the crystal's structure and ground state.", "In its magnetic order, a distortion strains the crystal by up to 0.8% and shifts atoms by up to 0.09 Å, which is averaged out in the structure that is given."]}, "run_times": {"this_property": ["Our DFT code, r²SCAN single point with Bader charges (16 atoms, 648 k-points, spin-polarised): 2.3 min on 16 vCPUs (Intel Xeon)."]}}